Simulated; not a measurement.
{"formula": "CaPd9Sb2", "space_group": "P4/mmm", "property": "Mössbauer parameters", "of": {"nucleus": "121Sb"}, "method": {"name": "r²SCAN", "program": "dft", "known_error": "In our tests its isomer shifts missed 16 measured ones by 0.5 mm/s on average, and its quadrupole couplings missed 83 measured ones of various elements, three of them Sb's, by 10% in the median."}, "notes": ["The parameters are for atoms at rest. Velocities are for the γ ray of 37.13 keV. The coupling is eQVzz, for the ground level's tabulated quadrupole moment Q of −543 mb (Stone, IAEA, INDC(NDS)-0833, 2021).", "The isomer shift is against InSb, from the density at the nucleus by a straight line that is fitted to the measured shifts of 16 sites. In our tests that line put InSb itself at +0.47 mm/s, and not at zero. How well it ranks similar crystals hasn't been tested.", "Spin–orbit coupling is left out, which can move the gradients at and beside Sb. In our tests it moved some heavy elements' by next to nothing, and Bi's in Bi₂Se₃ by over half."], "values": {"sites": {"Sb": {"isomer_shift_mm_per_s": 0.47, "quadrupole_coupling_mm_per_s": 0.51, "Vzz_1e21_V_per_m2": -1.17, "asymmetry": 0, "Vzz_axis": "along c"}}}, "structure": {"cell": {"a": 4.046, "c": 12.092}, "sites": [["Ca", "1a", 0, 0, 0], ["Pd", "1c", 0.5, 0.5, 0], ["Pd", "2e", 0, 0.5, 0.5], ["Pd", "2h", 0.5, 0.5, 0.3399], ["Pd", "4i", 0, 0.5, 0.1755], ["Sb", "2g", 0, 0, 0.3298]], "relaxed_in": "r²SCAN", "starting_structure": "a calculated one from the Alexandria database"}, "ground_state": {"method": "r²SCAN", "program": "dft", "energy_above_hull_meV_per_atom": 39, "magnetic_order": "none"}, "notes_on_the_results": {"notes": ["By Löwdin's projections, Sb's valence shell holds 1.62 s and 3.07 p electrons, of which the p orbital along the axis of Vzz holds 1.03 electrons, and the two across it 1.02 each on average. These counts move charge from anions to cations, so they compare only between sites with like neighbours, and to about 0.03 electron. In our tests an imbalance of under 0.2 electron followed the gradient poorly. In a few test crystals an s electron was worth about −19 mm/s of shift, and a p electron +1."]}, "run_times": {"this_property": ["r²SCAN single point with electric field gradients (12 atoms, 968 k-points): 11 s on 16 vCPUs (AMD EPYC).", "r²SCAN single point with electric field gradients (12 atoms, 432 k-points): 23 s on 4 vCPUs (AMD EPYC).", "r²SCAN single point (12 atoms, 432 k-points): 36 s on 4 vCPUs (AMD EPYC).", "Together these used 6.9 vCPU-minutes."]}}